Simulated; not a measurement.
{"formula": "Ca5AuZn4", "space_group": "P4/mmm", "property": "relaxed structure and formation energy", "method": {"name": "r²SCAN", "program": "dft", "known_error": "On alloys and other crystals with few anions or none in our tests, it missed measured formation enthalpies by 0.05 eV per atom and volumes by 1.5% on average. Its competing phases and elements may have used any of our builds. Put on one zero, their energies agreed within 0.13 meV per atom in nine of ten, but about one magnetic run in fifty ended in another state."}, "notes": ["A learned potential took the relaxation's first steps, and DFT finished it. No distortion of lower symmetry was looked for, except any that an order of spins or orbitals brings, so the crystal may be unstable against one.", "The values with spin–orbit coupling rest on a further run, with no atom moved. All the others leave it out.", "The hull is built from a list of measured and predicted phases of these elements, in the same method. Most of those were relaxed by a learned potential and then loosely by DFT, which in a few left the potential's cell as it was.", "In our tests the cohesive energies of 22 transition metals missed by 0.4 eV per atom on average, and a compound carries its elements' errors in proportion.", "The states at the Fermi level are averaged over about 0.1 eV.", "A label such as Ca1 counts that element's sites, in the structure's order.", "The formation energy is relative to fcc Ca, fcc Au and hcp Zn.", "Our list of phases has no other structure of this formula, so none was compared."], "values": {"formation_energy_eV_per_atom": -0.344, "energy_above_hull_meV_per_atom": 50, "cohesive_energy_eV_per_atom": 2.32, "band_gap_eV": 0.0, "states_at_fermi_level_per_eV_per_atom": 0.63, "unenhanced_sommerfeld_coefficient_mJ_per_K2_per_mol_of_atoms": 1.48, "density_g_per_cm3": 4.52, "volume_Å3_per_atom": 24.19, "magnetic_order": "none", "formation_energy_with_spin_orbit_eV_per_atom": -0.347, "band_gap_with_spin_orbit_eV": 0.0, "states_at_fermi_level_with_spin_orbit_per_eV_per_atom": 0.6, "dimensions_of_bonding": 3, "is_polar": false, "nearest_neighbours_Å": {"Ca–Au": 3.13, "Ca–Zn": 3.14}, "neighbours": {"Ca1": "8 Zn at 3.16 Å and 6 Ca (4 at 3.65 and 2 at 3.66 Å)", "Ca2": "8 Zn (4 at 3.14 and 4 at 3.16 Å) and 6 Ca (4 at 3.65, 1 at 3.66 and 1 at 3.68 Å)", "Ca3": "4 Au at 3.13 Å, 4 Zn at 3.19 Å and 6 Ca (1 at 3.53, 4 at 3.65 and 1 at 3.68 Å)", "Au": "8 Ca at 3.13 Å [cube]", "Zn1": "8 Ca at 3.16 Å", "Zn2": "8 Ca (4 at 3.14 and 4 at 3.19 Å)"}, "shortest_distances_of_other_pairs_Å": {"Zn–Zn": 3.62, "Au–Au": 3.65, "Au–Zn": 3.65}, "lowest_mixture_of_other_formulas": [{"formula": "CaZn2", "space_group": "Imma", "share_of_atoms": 0.45, "formation_energy_eV_per_atom": -0.318, "structure_is_from": "the Materials Project"}, {"formula": "Ca5Au2", "space_group": "C2/c", "share_of_atoms": 0.35, "formation_energy_eV_per_atom": -0.573, "structure_is_from": "the Materials Project"}, {"formula": "CaZn", "space_group": "Pnma", "share_of_atoms": 0.2, "formation_energy_eV_per_atom": -0.252, "structure_is_by_analogy": true}], "energy_above_that_mixture_meV_per_atom": 50}, "structure": {"cell": {"a": 3.646, "c": 18.203}, "sites": [["Ca", "1a", 0, 0, 0], ["Ca", "2g", 0, 0, 0.2008], ["Ca", "2g", 0, 0, 0.4029], ["Au", "1d", 0.5, 0.5, 0.5], ["Zn", "2h", 0.5, 0.5, 0.1007], ["Zn", "2h", 0.5, 0.5, 0.2996]], "relaxed_in": "r²SCAN", "before_relaxation": {"source": "a calculated one from the Alexandria database", "space_group": "P4/mmm", "cell": {"a": 3.631, "c": 18.716}, "sites": [["Ca", "1a", 0, 0, 0], ["Ca", "2g", 0, 0, 0.2009], ["Ca", "2g", 0, 0, 0.4027], ["Au", "1d", 0.5, 0.5, 0.5], ["Zn", "2h", 0.5, 0.5, 0.1008], ["Zn", "2h", 0.5, 0.5, 0.3006]]}}, "notes_on_the_results": {"notes": ["No lower state came from starting with parallel or opposed spins."]}, "run_times": {"relaxation_and_ground_state": ["The learned potential PET-MAD, first guess at the structure, which DFT may not use (10 atoms): 11 s on 4 vCPUs (Intel Xeon).", "r²SCAN single point, 11 runs: from 9 s (10 atoms, 128 k-points, light settings) to 30 s (20 atoms, 64 k-points, spin-polarised, light settings) on 4 vCPUs (AMD EPYC), summing to 3.3 min.", "r²SCAN single point (20 atoms, 81 k-points, spin-polarised, light settings): 10 s on 16 vCPUs (AMD EPYC).", "r²SCAN relaxation, 2 runs (10 atoms, 4 steps): 10 s (162 k-points) and 12 s (392 k-points) on 16 vCPUs (AMD EPYC).", "r²SCAN single point with band energies (10 atoms, 256 k-points, bands at 124 k-points): 8 s on 16 vCPUs (AMD EPYC).", "r²SCAN single point with density of states (10 atoms, 98 k-points, 784-point k-mesh for the density of states): 27 s on 4 vCPUs (AMD EPYC).", "r²SCAN+SOC single point with density of states (10 atoms, 98 k-points, 784-point k-mesh for the density of states): 34 s on 16 vCPUs (AMD EPYC).", "Together these used 35 vCPU-minutes."]}}